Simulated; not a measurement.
{"series": "Ions by the loss of NH2 from Ge(NH2)3X, in the gas", "what_changes": "the ligand X", "about": "These values are gathered from the members' own records, and the series may have further members that aren't given here. A pair of members is compared in the methods that have both. The methods disagree on it if two put it in opposite orders, each by more than any stated margin, and it's otherwise too close to tell if one is within that margin. Signs are counted likewise. A percentage is null where the mean size is within the margin. Agreement between methods doesn't show that they're right.", "quantities": [{"quantity": "the threshold at 0 K of dissociative attachment, with the electron on what is lost, in eV", "methods_and_checks": ["A threshold is the least energy that an electron has to bring for the parts at rest, with no barrier or resonance calculated, and a negative one means that the step gives out energy. Single points in PySCF, in a triple-zeta basis with diffuse functions (quadruple zeta for CCSD(T)), on ωB97X-D3(BJ) structures, with a shared spin–orbit shift and, unless the value is vertical, zero-point energy. A member may never have been made. Each ion has the lowest form that any start reached. Other isomers weren't searched for, and may lie lower. Thresholds of attachment aren't checked against measurements."], "members": [{"member": "e⁻ + GeH(NH2)3 → GeH(NH2)2 + NH2⁻ (X = H)", "ωB97M-V": 3.03, "PBE0-D3(BJ)": 3.02, "r²SCAN-D4": 2.89, "B2GP-PLYP-D3(BJ)": 3.06, "CCSD(T)": 3.07}, {"member": "e⁻ + GeMe(NH2)3 → GeMe(NH2)2 + NH2⁻ (X = Me)", "ωB97M-V": 3.08, "PBE0-D3(BJ)": 3.06, "r²SCAN-D4": 2.93, "B2GP-PLYP-D3(BJ)": 3.1, "CCSD(T)": 3.11}, {"member": "e⁻ + GeF(NH2)3 → GeF(NH2)2 + NH2⁻ (X = F)", "ωB97M-V": 3.12, "PBE0-D3(BJ)": 3.12, "r²SCAN-D4": 2.97, "B2GP-PLYP-D3(BJ)": 3.15, "CCSD(T)": 3.17}, {"member": "e⁻ + GeCl(NH2)3 → GeCl(NH2)2 + NH2⁻ (X = Cl)", "ωB97M-V": 3.02, "PBE0-D3(BJ)": 3.02, "r²SCAN-D4": 2.88, "B2GP-PLYP-D3(BJ)": 3.04, "CCSD(T)": 3.06}, {"member": "e⁻ + Ge(NH2)4 → Ge(NH2)3 + NH2⁻ (X = NH2, amido)", "ωB97M-V": 3.09, "PBE0-D3(BJ)": 3.07, "r²SCAN-D4": 2.92, "B2GP-PLYP-D3(BJ)": 3.12, "CCSD(T)": 3.14}], "agreement": {"margin": 0.05, "all methods": {"on_each_member's_sign": {"agree": 5, "disagree": 0}, "on_each_pair's_order": {"agree": 2, "disagree": 0, "too_close_to_tell": 8}}, "PBE0-D3(BJ) against ωB97M-V": {"on_each_member's_sign": {"agree": 5, "disagree": 0}, "on_each_pair's_order": {"agree": 2, "disagree": 0, "too_close_to_tell": 8}, "mean_difference": -0.01, "mean_absolute_difference_as_percent_of_the_mean_size": 0.3, "mean_absolute_difference_in_changes_between_members_as_percent_of_their_mean_size": 23.1}, "r²SCAN-D4 against ωB97M-V": {"on_each_member's_sign": {"agree": 5, "disagree": 0}, "on_each_pair's_order": {"agree": 2, "disagree": 0, "too_close_to_tell": 8}, "mean_difference": -0.15, "mean_absolute_difference_as_percent_of_the_mean_size": 4.9, "mean_absolute_difference_in_changes_between_members_as_percent_of_their_mean_size": 26.9}, "B2GP-PLYP-D3(BJ) against ωB97M-V": {"on_each_member's_sign": {"agree": 5, "disagree": 0}, "on_each_pair's_order": {"agree": 5, "disagree": 0, "too_close_to_tell": 5}, "mean_difference": 0.026, "mean_absolute_difference_as_percent_of_the_mean_size": 0.8, "mean_absolute_difference_in_changes_between_members_as_percent_of_their_mean_size": 11.5}, "CCSD(T) against ωB97M-V": {"on_each_member's_sign": {"agree": 5, "disagree": 0}, "on_each_pair's_order": {"agree": 4, "disagree": 0, "too_close_to_tell": 6}, "mean_difference": 0.042, "mean_absolute_difference_as_percent_of_the_mean_size": 1.4, "mean_absolute_difference_in_changes_between_members_as_percent_of_their_mean_size": 19.2}}}, {"quantity": "the threshold at 0 K of dissociative ionisation, in eV", "methods_and_checks": ["A threshold is the least energy that an electron has to bring for the parts at rest, with no barrier or resonance calculated, and a negative one means that the step gives out energy. Single points in PySCF, in a triple-zeta basis with diffuse functions (quadruple zeta for CCSD(T)), on ωB97X-D3(BJ) structures, with a shared spin–orbit shift and, unless the value is vertical, zero-point energy. A member may never have been made. Each ion has the lowest form that any start reached. Other isomers weren't searched for, and may lie lower. The check that follows covers only the members that are marked as within it. On 16 measured thresholds of dissociative ionisation (of halomethanes, three hydrides and three carbonyls), ωB97M-V is off by a mean of 0.25 eV (2.1%), which passes the limit of 3% that was set beforehand, as do its trends."], "members": [{"member": "e⁻ + GeH(NH2)3 → GeH(NH2)2⁺ + NH2 + 2 e⁻ (X = H)", "ωB97M-V": 9.94, "PBE0-D3(BJ)": 9.87, "r²SCAN-D4": 9.81, "B2GP-PLYP-D3(BJ)": 9.92, "CCSD(T)": 10.02}, {"member": "e⁻ + GeMe(NH2)3 → GeMe(NH2)2⁺ + NH2 + 2 e⁻ (X = Me)", "ωB97M-V": 9.6, "PBE0-D3(BJ)": 9.5, "r²SCAN-D4": 9.46, "B2GP-PLYP-D3(BJ)": 9.58, "CCSD(T)": 9.7}, {"member": "e⁻ + GeF(NH2)3 → GeF(NH2)2⁺ + NH2 + 2 e⁻ (X = F)", "ωB97M-V": 10.87, "PBE0-D3(BJ)": 10.78, "r²SCAN-D4": 10.72, "B2GP-PLYP-D3(BJ)": 10.85, "CCSD(T)": 10.94}, {"member": "e⁻ + GeCl(NH2)3 → GeCl(NH2)2⁺ + NH2 + 2 e⁻ (X = Cl)", "ωB97M-V": 10.51, "PBE0-D3(BJ)": 10.43, "r²SCAN-D4": 10.38, "B2GP-PLYP-D3(BJ)": 10.48, "CCSD(T)": 10.57}, {"member": "e⁻ + Ge(NH2)4 → Ge(NH2)3⁺ + NH2 + 2 e⁻ (X = NH2, amido)", "ωB97M-V": 9.79, "PBE0-D3(BJ)": 9.69, "r²SCAN-D4": 9.66, "B2GP-PLYP-D3(BJ)": 9.77, "CCSD(T)": 9.88}], "agreement": {"margin": 0.05, "all methods": {"on_each_member's_sign": {"agree": 5, "disagree": 0}, "on_each_pair's_order": {"agree": 10, "disagree": 0}}, "PBE0-D3(BJ) against ωB97M-V": {"on_each_member's_sign": {"agree": 5, "disagree": 0}, "on_each_pair's_order": {"agree": 10, "disagree": 0}, "mean_difference": -0.088, "mean_absolute_difference_as_percent_of_the_mean_size": 0.9, "mean_absolute_difference_in_changes_between_members_as_percent_of_their_mean_size": 2.5}, "r²SCAN-D4 against ωB97M-V": {"on_each_member's_sign": {"agree": 5, "disagree": 0}, "on_each_pair's_order": {"agree": 10, "disagree": 0}, "mean_difference": -0.136, "mean_absolute_difference_as_percent_of_the_mean_size": 1.3, "mean_absolute_difference_in_changes_between_members_as_percent_of_their_mean_size": 1.5}, "B2GP-PLYP-D3(BJ) against ωB97M-V": {"on_each_member's_sign": {"agree": 5, "disagree": 0}, "on_each_pair's_order": {"agree": 10, "disagree": 0}, "mean_difference": -0.022, "mean_absolute_difference_as_percent_of_the_mean_size": 0.2, "mean_absolute_difference_in_changes_between_members_as_percent_of_their_mean_size": 0.6}, "CCSD(T) against ωB97M-V": {"on_each_member's_sign": {"agree": 5, "disagree": 0}, "on_each_pair's_order": {"agree": 10, "disagree": 0}, "mean_difference": 0.08, "mean_absolute_difference_as_percent_of_the_mean_size": 0.8, "mean_absolute_difference_in_changes_between_members_as_percent_of_their_mean_size": 3.1}}}, {"quantity": "the threshold at 0 K of dissociative attachment, with the electron on what remains, in eV", "methods_and_checks": ["A threshold is the least energy that an electron has to bring for the parts at rest, with no barrier or resonance calculated, and a negative one means that the step gives out energy. Single points in PySCF, in a triple-zeta basis with diffuse functions (quadruple zeta for CCSD(T)), on ωB97X-D3(BJ) structures, with a shared spin–orbit shift and, unless the value is vertical, zero-point energy. A member may never have been made. Each ion has the lowest form that any start reached. Other isomers weren't searched for, and may lie lower. Thresholds of attachment aren't checked against measurements."], "members": [{"member": "e⁻ + GeH(NH2)3 → GeH(NH2)2⁻ + NH2 (X = H)", "ωB97M-V": 2.25, "PBE0-D3(BJ)": 2.26, "r²SCAN-D4": 2.13, "B2GP-PLYP-D3(BJ)": 2.34, "CCSD(T)": 2.33}, {"member": "e⁻ + GeMe(NH2)3 → GeMe(NH2)2⁻ + NH2 (X = Me)", "ωB97M-V": 2.35, "PBE0-D3(BJ)": 2.36, "r²SCAN-D4": 2.22, "B2GP-PLYP-D3(BJ)": 2.41, "CCSD(T)": 2.41}, {"member": "e⁻ + GeF(NH2)3 → GeF(NH2)2⁻ + NH2 (X = F)", "ωB97M-V": 1.6, "PBE0-D3(BJ)": 1.64, "r²SCAN-D4": 1.5, "B2GP-PLYP-D3(BJ)": 1.68, "CCSD(T)": 1.71}, {"member": "e⁻ + GeCl(NH2)3 → GeCl(NH2)2⁻ + NH2 (X = Cl)", "ωB97M-V": 1.2, "PBE0-D3(BJ)": 1.25, "r²SCAN-D4": 1.11, "B2GP-PLYP-D3(BJ)": 1.29, "CCSD(T)": 1.31}, {"member": "e⁻ + Ge(NH2)4 → Ge(NH2)3⁻ + NH2 (X = NH2, amido)", "ωB97M-V": 2.23, "PBE0-D3(BJ)": 2.23, "r²SCAN-D4": 2.1, "B2GP-PLYP-D3(BJ)": 2.3, "CCSD(T)": 2.3}], "agreement": {"margin": 0.05, "all methods": {"on_each_member's_sign": {"agree": 5, "disagree": 0}, "on_each_pair's_order": {"agree": 9, "disagree": 0, "too_close_to_tell": 1}}, "PBE0-D3(BJ) against ωB97M-V": {"on_each_member's_sign": {"agree": 5, "disagree": 0}, "on_each_pair's_order": {"agree": 9, "disagree": 0, "too_close_to_tell": 1}, "mean_difference": 0.022, "mean_absolute_difference_as_percent_of_the_mean_size": 1.1, "mean_absolute_difference_in_changes_between_members_as_percent_of_their_mean_size": 4.4}, "r²SCAN-D4 against ωB97M-V": {"on_each_member's_sign": {"agree": 5, "disagree": 0}, "on_each_pair's_order": {"agree": 9, "disagree": 0, "too_close_to_tell": 1}, "mean_difference": -0.114, "mean_absolute_difference_as_percent_of_the_mean_size": 5.9, "mean_absolute_difference_in_changes_between_members_as_percent_of_their_mean_size": 3.7}, "B2GP-PLYP-D3(BJ) against ωB97M-V": {"on_each_member's_sign": {"agree": 5, "disagree": 0}, "on_each_pair's_order": {"agree": 9, "disagree": 0, "too_close_to_tell": 1}, "mean_difference": 0.078, "mean_absolute_difference_as_percent_of_the_mean_size": 4.0, "mean_absolute_difference_in_changes_between_members_as_percent_of_their_mean_size": 2.7}, "CCSD(T) against ωB97M-V": {"on_each_member's_sign": {"agree": 5, "disagree": 0}, "on_each_pair's_order": {"agree": 9, "disagree": 0, "too_close_to_tell": 1}, "mean_difference": 0.086, "mean_absolute_difference_as_percent_of_the_mean_size": 4.5, "mean_absolute_difference_in_changes_between_members_as_percent_of_their_mean_size": 4.7}}}]}